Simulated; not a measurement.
{"material": "PdGe on InGaAs₂(001)", "family": "semiconductors under one contact", "design": {"semiconductor": "InGaAs2", "face": "(001)", "contact": "PdGe"}, "name": "PdGe on InGaAs₂(001)", "semiconductor": "InGaAs2", "semiconductor_face": "(001)", "contact": "PdGe", "contact_structure": "MnP type", "contact_space_group": "Pnma", "spin": "none, so any magnetic order is left out", "terminating_element": null, "segregated_element": null, "method": "Periodic cells of alternating semiconductor and contact, each with two interfaces and its own orientation of the contact, which takes the strain. The learned potential PET-MAD chose each cell's endings and arrangement. Our DFT code then relaxed all but the semiconductor's middle in r²SCAN (PAW, 480 eV). A barrier joins r²SCAN's Fermi level to the bulk's HSE06 band edges through the electrostatic potential in that middle, with spin–orbit coupling in the valence edge. It and the interface energy are means of the cell's two interfaces. The interface energy is against the bulk semiconductor and the strained contact, whose strain energy is the learned potential's, at the chemical potentials given, which are in the middle of any range that is left free, and against the pure element for any added atoms. That with no reservoir has each cell at the potentials that favour it least, of those that the two crystals allow with the difference between the two mixed elements held as given. A relaxation has settled once its forces are under 0.12 eV/Å and the next step promises under 0.03 eV, or once they are under 0.35 eV/Å and two steps have gained under 0.03 eV.", "check_against_measurements": {"summary": "The calculated electron barriers were compared with 84 published values, for cleanly laid metals and a few silicides on 16 semiconductors, and their difference between two semiconductors under one contact was 0.42 eV off (root mean square), or 0.38 eV without two partly finished cases. Diamond, SiC, GaN and ZnO were then set aside, as their barriers had been 0.6 to 1.2 eV off in separate checks of changing the contact, and on the other eleven it was 0.30 eV off, against 0.58 eV for predicting none, with barriers that were 0.16 eV too low on average, and nearly 0.4 eV on ZnS, ZnTe and CdTe. The difference between two contacts on one III–V crystal was worse than predicting none, and so was that between two nitrides or other such compounds on Si or Ge. On Ge, counting a later comparison, six of the seven contacts that were calculated under 0.35 eV measure 0.49 to 0.60. The ordered alloys, InAs, GaSb, AlSb, AlP, BP, BAs, BeTe, CdSe, the polar faces of CdS, compound contacts on any of these but Si and Ge, hole barriers, interface energies and the effect of changing the face are unchecked.", "properties": {"electron barrier": {"bar": "missed, with an error in a change of 0.42 eV, against a bar of 0.40 and 1.50 for predicting no change, once two partly finished cases are counted", "least_change_taken_as_resolved": "0.45 eV"}}, "failed": {"a barrier's change between two contacts on one III–V crystal": "an error in a change of 0.22 eV, against a bar of 0.40 and 0.17 for predicting no change", "a barrier's change between two nitrides or other such compounds on Si or Ge": "an error in a change of 0.36 eV, against a bar of 0.40 and 0.26 for predicting no change"}}, "notes": ["arsenic's chemical potential is against its layers as r²SCAN relaxed them, which lie much further apart than in grey arsenic", "every interface is clean and at 0 K; the search lets the outer 3 to 4 Å of each crystal mix, which for a reactive metal can take up most or all of the contact, as that may be only 11 Å thick", "the search is short and can miss the lowest arrangement, and the barriers have no image lowering or band bending", "the k-mesh is shifted to leave out the zone's centre, so states at a band's very edge aren't sampled; a negative barrier means that the Fermi level lies in the band, and its size is rough", "VASP supplied the band edges' small steps from the k-mesh to the true extrema, and the spin–orbit shift", "the two mixed elements' chemical potentials differ as the energies of formation of InAs and GaAs do, or as nearly as the contact allows", "InGaAs₂ is an ordered crystal, which stands for the alloy with equal parts"], "caution": "Some of these results are doubtful; see the notes after them.", "electron_barrier_eV": 0.08, "hole_barrier_eV": 0.43, "hse06_band_gap_eV": 0.52, "interface_energy_J_per_m2": 0.76, "interface_energy_with_no_reservoir_J_per_m2": 1.23, "values_are": "means over the cells", "cells_without_a_result": 0, "barrier_standard_error_eV": 0.07, "barrier_standard_error_is": "from the 0.14 eV by which such a contact's cells usually scatter", "chemical_potentials_against_the_elements_eV": {"In": -0.36, "Ga": -0.49, "As": -0.36, "Pd": -0.42, "Ge": -0.42}, "cells": [{"contact_face": "(001)", "contact_strains_percent": [1.7, -0.9], "area_angstrom2": 103.5, "formula": "As48Ga24Ge40In31Pd53", "electron_barrier_eV": 0.03, "hole_barrier_eV": 0.49, "interface_energy_J_per_m2": 0.78, "rough_electron_barriers_at_the_semiconductors_upper_and_lower_faces_from_the_field_in_its_middle_eV": [0.09, -0.02], "depth_of_the_deepest_atom_whose_bonding_differs_from_the_bulks_angstrom": 4.4, "k_mesh": [4, 2, 1], "largest_force_eV_per_angstrom": 0.079, "relaxation_settled": true, "thickest_mixed_layer_angstrom": 0.8, "contact_atoms": 93, "contact_atoms_over_3.6_angstrom_from_the_semiconductors": 62, "structure_from_the_learned_potential": {"lattice_angstrom": [[4.154, 4.154, 0.0], [-12.462, 12.462, 0.0], [-1.66, 1.828, 39.987]], "species": ["Pd", "Pd", "Pd", "Pd", "Pd", "Ge", "Ge", "Ge", "Ge", "Ge", "Ge", "Ge", "Ge", "Ge", "Ge", "Pd", "Pd", "Pd", "Pd", "Pd", "Pd", "Pd", "Pd", "Pd", "Pd", "In", "In", "In", "Pd", "In", "In", "Pd", "In", "As", "As", "As", "As", "As", "As", "Ga", "Ga", "Ga", "Ga", "Ga", "Ga", "As", "As", "As", "As", "As", "As", "In", "In", "In", "In", "In", "In", "As", "As", "As", "As", "As", "As", "Ga", "Ga", "Ga", "Ga", "Ga", "Ga", "As", "As", "As", "As", "As", "As", "In", "In", "In", "In", "In", "In", "As", "As", "As", "As", "As", "As", "Ga", "Ga", "Ga", "Ga", "Ga", "Ga", "As", "As", "As", "As", "As", "As", "In", "In", "In", "In", "In", "In", "As", "As", "As", "As", "As", "As", "Ga", "Ga", "Ga", "Ga", "Ga", "Ga", "As", "As", "As", "As", "As", "As", "In", "In", "In", "Pd", "In", "In", "In", "In", "Pd", "Pd", "Pd", "Pd", "Pd", "Pd", "Pd", "Pd", "Pd", "Pd", "Ge", "Ge", "Ge", "Ge", "Ge", "Ge", "Ge", "Ge", "Ge", "Ge", "Pd", "Pd", "Pd", "Pd", "Pd", "Pd", "Pd", "Pd", "Pd", "Pd", "Ge", "Ge", "Ge", "Ge", "Ge", "Ge", "Ge", "Ge", "Ge", "Ge", "Pd", "Pd", "Pd", "Pd", "Pd", "Pd", "Pd", "Pd", "Pd", "Pd", "Ge", "Ge", "Ge", "Ge", "Ge", "Ge", "Ge", "Ge", "Ge", "Ge", "Pd", "Pd", "Pd", "Pd", "Pd"], "cartesian_positions_angstrom": [[1.47, 4.666, -14.879], [-3.447, 9.582, -14.877], [-1.051, 7.184, -14.856], [-5.953, 12.165, -14.729], [-8.475, 14.724, -14.603], [-1.02, 4.693, -14.133], [-5.944, 9.633, -14.067], [-8.451, 12.158, -13.985], [-3.528, 7.113, -14.039], [1.384, 2.205, -13.894], [-1.451, 1.918, -13.21], [-6.268, 6.708, -13.2], [-8.76, 9.202, -12.974], [0.158, 8.382, -13.069], [-11.584, 11.761, -12.636], [-4.536, 10.83, -12.448], [0.287, 5.928, -12.436], [2.488, 3.728, -12.287], [-2.255, 8.478, -12.382], [-7.038, 13.294, -12.223], [-1.906, 3.983, -11.914], [-6.648, 8.712, -11.841], [-9.251, 11.373, -11.766], [-4.228, 6.308, -11.765], [0.432, 1.579, -11.6], [-9.468, 13.947, -10.854], [-1.787, 6.474, -10.552], [-6.395, 11.093, -10.482], [-4.299, 8.702, -10.348], [2.16, 5.953, -10.158], [-2.299, 10.584, -10.172], [0.217, 4.078, -10.187], [-6.306, 14.172, -9.772], [0.356, 1.916, -8.863], [-4.069, 6.263, -8.866], [0.003, 6.263, -8.62], [-8.204, 10.452, -8.611], [-4.411, 10.511, -8.584], [-8.487, 14.528, -8.473], [-8.238, 8.398, -7.199], [-8.351, 12.466, -7.176], [-4.12, 4.252, -7.302], [-4.142, 8.318, -7.386], [-0.051, 0.03, -7.245], [0.007, 4.062, -7.411], [-6.216, 12.471, -5.898], [-10.436, 12.452, -5.879], [-2.076, 8.322, -5.976], [-6.156, 8.294, -5.917], [2.024, 4.167, -5.935], [-2.034, 4.14, -5.97], [-6.231, 10.385, -4.323], [-10.385, 10.385, -4.323], [-2.077, 6.231, -4.323], [-6.231, 6.231, -4.323], [2.077, 2.077, -4.323], [-2.077, 2.077, -4.323], [-4.154, 10.385, -2.726], [-8.308, 10.385, -2.726], [0.0, 6.231, -2.726], [-4.154, 6.231, -2.726], [-8.308, 14.54, -2.726], [0.0, 2.077, -2.726], [-8.308, 8.308, -1.363], [-8.308, 12.462, -1.363], [-4.154, 4.154, -1.363], [-4.154, 8.308, -1.363], [0.0, 0.0, -1.363], [0.0, 4.154, -1.363], [-6.231, 12.462, 0.0], [-10.385, 12.462, 0.0], [-2.077, 8.308, 0.0], [-6.231, 8.308, 0.0], [2.077, 4.154, 0.0], [-2.077, 4.154, 0.0], [-6.231, 10.385, 1.597], [-10.385, 10.385, 1.597], [-2.077, 6.231, 1.597], [-6.231, 6.231, 1.597], [2.077, 2.077, 1.597], [-2.077, 2.077, 1.597], [-4.154, 10.385, 3.195], [-8.308, 10.385, 3.195], [0.0, 6.231, 3.195], [-4.154, 6.231, 3.195], [-8.308, 14.54, 3.195], [0.0, 2.077, 3.195], [-8.308, 8.308, 4.557], [-8.308, 12.462, 4.557], [-4.154, 4.154, 4.557], [-4.154, 8.308, 4.557], [0.0, 0.0, 4.557], [0.0, 4.154, 4.557], [-6.234, 12.463, 5.928], [-10.384, 12.442, 5.926], [-2.078, 8.331, 5.928], [-6.235, 8.309, 5.912], [2.083, 4.143, 5.944], [-2.075, 4.132, 5.929], [-2.077, 6.233, 7.48], [-6.278, 10.377, 7.506], [-10.374, 14.508, 7.523], [-2.118, 10.412, 7.531], [-2.05, 2.066, 7.546], [-10.36, 10.379, 7.544], [-4.152, 6.277, 9.073], [-0.016, 6.227, 9.113], [-8.295, 14.455, 9.123], [-4.219, 10.462, 9.11], [0.032, 2.054, 9.167], [-8.296, 10.341, 9.182], [-4.121, 4.194, 10.394], [-4.215, 8.381, 10.398], [-8.315, 16.525, 10.454], [0.035, 4.166, 10.511], [-8.194, 12.404, 10.551], [-4.264, 12.452, 10.617], [-10.35, 12.321, 11.739], [-2.099, 8.534, 11.714], [-2.11, 4.027, 11.81], [-6.226, 8.192, 11.837], [2.134, 4.179, 11.922], [-6.263, 12.528, 12.167], [-2.184, 6.302, 13.065], [-10.332, 14.385, 13.286], [-6.299, 10.183, 13.532], [-3.957, 8.311, 13.692], [-5.984, 6.239, 13.71], [-10.409, 10.794, 13.852], [-0.9, 0.899, 14.199], [-2.999, 3.53, 14.287], [-6.462, 12.598, 15.072], [-1.352, 7.663, 15.243], [0.817, 5.334, 15.473], [-4.048, 10.59, 15.291], [-8.635, 14.962, 15.286], [-8.281, 10.204, 15.584], [-3.874, 5.978, 15.466], [-11.138, 13.315, 15.731], [-5.989, 8.302, 15.788], [-0.851, 2.989, 15.93], [-8.774, 12.57, 15.937], [-3.509, 8.368, 16.339], [-1.52, 5.4, 16.203], [1.641, 3.222, 16.517], [-6.044, 10.726, 16.649], [-5.733, 13.503, 17.355], [-0.553, 8.628, 17.406], [1.901, 6.004, 17.602], [-3.091, 11.168, 17.502], [-8.071, 16.024, 17.481], [-9.702, 11.928, 18.177], [-4.728, 6.96, 18.131], [-2.22, 4.374, 18.314], [-7.386, 9.454, 18.272], [0.316, 1.89, 18.305], [-7.644, 14.045, 18.983], [2.4, 3.96, 19.011], [-0.176, 6.554, 18.932], [-2.675, 9.034, 18.832], [-5.202, 11.503, 18.981], [-7.728, 11.534, 19.68], [-10.121, 13.913, 19.721], [-0.143, 3.994, 19.667], [-2.692, 6.491, 19.573], [-5.22, 8.972, 19.596], [-10.511, 11.188, 20.652], [-0.467, 1.178, 20.669], [-3.017, 3.614, 20.656], [-5.491, 6.171, 20.526], [-8.041, 8.67, 20.643], [-6.405, 12.805, 21.378], [-8.883, 15.28, 21.456], [1.17, 5.238, 21.385], [-1.438, 7.82, 21.288], [-3.861, 10.247, 21.282], [-8.472, 10.724, 22.087], [-10.946, 13.189, 22.17], [-0.943, 3.2, 22.106], [-3.473, 5.709, 22.009], [-5.96, 8.199, 21.999], [-8.406, 13.247, 22.876], [1.559, 3.252, 22.943], [-0.93, 5.763, 22.727], [-3.453, 8.222, 22.748], [-5.909, 10.726, 22.732], [-5.603, 13.537, 23.779], [-8.108, 16.08, 23.911], [1.917, 6.042, 23.807], [-0.64, 8.555, 23.698], [-3.096, 11.029, 23.663], [-9.698, 11.908, 24.541], [0.251, 1.996, 24.655], [-2.25, 4.453, 24.427], [-4.766, 6.917, 24.438], [-7.208, 9.403, 24.428]]}, "structure_relaxed_in_r2scan": {"lattice_angstrom": [[4.154, 4.154, 0.0], [-12.462, 12.462, 0.0], [-1.697, 1.886, 39.952]], "species": ["Pd", "Pd", "Pd", "Pd", "Pd", "Ge", "Ge", "Ge", "Ge", "Ge", "Ge", "Ge", "Ge", "Ge", "Ge", "Pd", "Pd", "Pd", "Pd", "Pd", "Pd", "Pd", "Pd", "Pd", "Pd", "In", "In", "In", "Pd", "In", "In", "Pd", "In", "As", "As", "As", "As", "As", "As", "Ga", "Ga", "Ga", "Ga", "Ga", "Ga", "As", "As", "As", "As", "As", "As", "In", "In", "In", "In", "In", "In", "As", "As", "As", "As", "As", "As", "Ga", "Ga", "Ga", "Ga", "Ga", "Ga", "As", "As", "As", "As", "As", "As", "In", "In", "In", "In", "In", "In", "As", "As", "As", "As", "As", "As", "Ga", "Ga", "Ga", "Ga", "Ga", "Ga", "As", "As", "As", "As", "As", "As", "In", "In", "In", "In", "In", "In", "As", "As", "As", "As", "As", "As", "Ga", "Ga", "Ga", "Ga", "Ga", "Ga", "As", "As", "As", "As", "As", "As", "In", "In", "In", "Pd", "In", "In", "In", "In", "Pd", "Pd", "Pd", "Pd", "Pd", "Pd", "Pd", "Pd", "Pd", "Pd", "Ge", "Ge", "Ge", "Ge", "Ge", "Ge", "Ge", "Ge", "Ge", "Ge", "Pd", "Pd", "Pd", "Pd", "Pd", "Pd", "Pd", "Pd", "Pd", "Pd", "Ge", "Ge", "Ge", "Ge", "Ge", "Ge", "Ge", "Ge", "Ge", "Ge", "Pd", "Pd", "Pd", "Pd", "Pd", "Pd", "Pd", "Pd", "Pd", "Pd", "Ge", "Ge", "Ge", "Ge", "Ge", "Ge", "Ge", "Ge", "Ge", "Ge", "Pd", "Pd", "Pd", "Pd", "Pd"], "cartesian_positions_angstrom": [[1.482, 4.614, -14.878], [-3.459, 9.537, -14.873], [-1.0, 7.12, -14.804], [-5.909, 12.092, -14.726], [-8.458, 14.672, -14.611], [-0.995, 4.63, -14.165], [-5.94, 9.588, -14.15], [-8.381, 12.155, -14.05], [-3.501, 7.091, -14.041], [1.416, 2.184, -13.915], [-1.402, 1.87, -13.252], [-6.248, 6.635, -13.25], [-8.72, 9.156, -13.012], [0.188, 8.333, -13.013], [-11.549, 11.812, -12.752], [-4.524, 10.738, -12.428], [0.317, 5.826, -12.394], [2.496, 3.718, -12.28], [-2.254, 8.437, -12.358], [-7.016, 13.246, -12.196], [-1.829, 3.927, -11.906], [-6.582, 8.644, -11.913], [-9.245, 11.339, -11.853], [-4.217, 6.294, -11.742], [0.449, 1.583, -11.589], [-9.43, 13.913, -10.902], [-1.781, 6.468, -10.537], [-6.502, 11.023, -10.566], [-4.252, 8.702, -10.344], [2.204, 5.85, -10.175], [-2.27, 10.61, -10.17], [0.224, 4.013, -10.091], [-6.295, 14.276, -9.797], [0.403, 1.856, -8.844], [-4.061, 6.258, -8.826], [0.041, 6.322, -8.635], [-8.201, 10.451, -8.553], [-4.434, 10.57, -8.636], [-8.488, 14.522, -8.481], [-8.264, 8.4, -7.182], [-8.369, 12.469, -7.168], [-4.14, 4.267, -7.272], [-4.164, 8.362, -7.422], [-0.102, 0.02, -7.235], [-0.018, 4.081, -7.437], [-6.235, 12.471, -5.887], [-10.47, 12.456, -5.881], [-2.102, 8.323, -5.974], [-6.171, 8.299, -5.92], [1.981, 4.165, -5.926], [-2.047, 4.151, -5.964], [-6.231, 10.385, -4.323], [-10.385, 10.385, -4.323], [-2.077, 6.231, -4.323], [-6.231, 6.231, -4.323], [2.077, 2.077, -4.323], [-2.077, 2.077, -4.323], [-4.154, 10.385, -2.726], [-8.308, 10.385, -2.726], [0.0, 6.231, -2.726], [-4.154, 6.231, -2.726], [-8.308, 14.54, -2.726], [0.0, 2.077, -2.726], [-8.308, 8.308, -1.363], [-8.308, 12.462, -1.363], [-4.154, 4.154, -1.363], [-4.154, 8.308, -1.363], [0.0, 0.0, -1.363], [0.0, 4.154, -1.363], [-6.231, 12.462, 0.0], [-10.385, 12.462, 0.0], [-2.077, 8.308, 0.0], [-6.231, 8.308, 0.0], [2.077, 4.154, 0.0], [-2.077, 4.154, 0.0], [-6.231, 10.385, 1.597], [-10.385, 10.385, 1.597], [-2.077, 6.231, 1.597], [-6.231, 6.231, 1.597], [2.077, 2.077, 1.597], [-2.077, 2.077, 1.597], [-4.154, 10.385, 3.195], [-8.308, 10.385, 3.195], [0.0, 6.231, 3.195], [-4.154, 6.231, 3.195], [-8.308, 14.54, 3.195], [0.0, 2.077, 3.195], [-8.308, 8.308, 4.557], [-8.308, 12.462, 4.557], [-4.154, 4.154, 4.557], [-4.154, 8.308, 4.557], [0.0, 0.0, 4.557], [0.0, 4.154, 4.557], [-6.233, 12.469, 5.923], [-10.383, 12.438, 5.918], [-2.077, 8.324, 5.92], [-6.232, 8.309, 5.901], [2.083, 4.143, 5.935], [-2.075, 4.14, 5.922], [-2.07, 6.233, 7.493], [-6.256, 10.374, 7.502], [-10.357, 14.503, 7.52], [-2.11, 10.409, 7.522], [-2.044, 2.07, 7.541], [-10.348, 10.379, 7.555], [-4.156, 6.278, 9.073], [0.0, 6.228, 9.111], [-8.285, 14.454, 9.123], [-4.2, 10.45, 9.109], [0.044, 2.05, 9.147], [-8.27, 10.323, 9.169], [-4.127, 4.202, 10.412], [-4.208, 8.373, 10.414], [-8.319, 16.53, 10.458], [0.067, 4.157, 10.493], [-8.176, 12.385, 10.542], [-4.228, 12.434, 10.632], [-10.332, 12.304, 11.708], [-2.105, 8.562, 11.748], [-2.076, 3.999, 11.78], [-6.2, 8.183, 11.879], [2.135, 4.209, 11.933], [-6.242, 12.532, 12.133], [-2.006, 6.264, 13.05], [-10.237, 14.376, 13.253], [-6.354, 10.196, 13.555], [-3.89, 8.17, 13.806], [-5.91, 6.234, 13.819], [-10.387, 10.823, 13.876], [-0.836, 1.006, 14.187], [-3.009, 3.525, 14.26], [-6.379, 12.571, 15.019], [-1.416, 7.734, 15.176], [0.875, 5.279, 15.374], [-4.045, 10.53, 15.318], [-8.654, 15.073, 15.279], [-8.307, 10.338, 15.614], [-3.702, 5.829, 15.61], [-11.068, 13.299, 15.687], [-6.054, 8.349, 15.797], [-0.916, 3.087, 15.928], [-8.65, 12.741, 16.044], [-3.54, 8.321, 16.418], [-1.3, 5.576, 16.4], [1.612, 3.213, 16.57], [-6.025, 10.762, 16.688], [-5.669, 13.508, 17.374], [-0.652, 8.606, 17.424], [1.88, 6.027, 17.579], [-3.096, 11.149, 17.532], [-8.081, 16.078, 17.492], [-9.71, 11.922, 18.142], [-4.766, 6.948, 18.156], [-2.31, 4.399, 18.271], [-7.356, 9.432, 18.254], [0.254, 1.896, 18.264], [-7.642, 14.046, 18.927], [2.342, 3.988, 18.99], [-0.219, 6.54, 18.871], [-2.696, 9.021, 18.881], [-5.192, 11.514, 18.983], [-7.724, 11.531, 19.648], [-10.151, 13.93, 19.676], [-0.201, 3.978, 19.648], [-2.734, 6.498, 19.608], [-5.232, 8.97, 19.62], [-10.515, 11.17, 20.624], [-0.507, 1.173, 20.637], [-3.055, 3.623, 20.64], [-5.51, 6.164, 20.539], [-8.038, 8.68, 20.628], [-6.404, 12.805, 21.356], [-8.894, 15.28, 21.412], [1.117, 5.258, 21.346], [-1.433, 7.805, 21.3], [-3.874, 10.254, 21.286], [-8.469, 10.719, 22.067], [-10.972, 13.2, 22.117], [-0.971, 3.199, 22.068], [-3.493, 5.719, 22.027], [-5.964, 8.197, 21.992], [-8.418, 13.243, 22.817], [1.528, 3.251, 22.884], [-0.953, 5.75, 22.704], [-3.465, 8.222, 22.755], [-5.927, 10.726, 22.704], [-5.609, 13.554, 23.734], [-8.127, 16.064, 23.85], [1.892, 6.048, 23.75], [-0.652, 8.562, 23.68], [-3.114, 11.018, 23.653], [-9.745, 11.948, 24.48], [0.235, 1.991, 24.633], [-2.254, 4.441, 24.389], [-4.801, 6.936, 24.456], [-7.197, 9.38, 24.386]]}}, {"contact_face": "(001)", "contact_strains_percent": [4.5, -3.5], "area_angstrom2": 103.5, "formula": "As48Ga24Ge40In30Pd54", "electron_barrier_eV": 0.08, "hole_barrier_eV": 0.44, "interface_energy_J_per_m2": 0.75, "rough_electron_barriers_at_the_semiconductors_upper_and_lower_faces_from_the_field_in_its_middle_eV": [0.02, 0.15], "k_mesh": [4, 2, 1], "largest_force_eV_per_angstrom": 0.064, "relaxation_settled": true, "thickest_mixed_layer_angstrom": 1.3, "contact_atoms": 94, "contact_atoms_over_3.6_angstrom_from_the_semiconductors": 60, "structure_from_the_learned_potential": {"lattice_angstrom": [[4.154, 8.308, 0.0], [-8.308, 8.308, 0.0], [-1.167, 2.236, 39.617]], "species": ["Pd", "Pd", "Pd", "Pd", "Pd", "Ge", "Ge", "Ge", "Ge", "Ge", "Ge", "Ge", "Ge", "Ge", "Ge", "Pd", "Pd", "Pd", "Pd", "Pd", "Pd", "Pd", "Pd", "Pd", "Pd", "In", "In", "In", "In", "Pd", "In", "In", "As", "Pd", "As", "As", "As", "As", "As", "Ga", "Ga", "Ga", "Ga", "Ga", "Ga", "As", "As", "As", "As", "As", "As", "In", "In", "In", "In", "In", "In", "As", "As", "As", "As", "As", "As", "Ga", "Ga", "Ga", "Ga", "Ga", "Ga", "As", "As", "As", "As", "As", "As", "In", "In", "In", "In", "In", "In", "As", "As", "As", "As", "As", "As", "Ga", "Ga", "Ga", "Ga", "Ga", "Ga", "As", "As", "As", "As", "As", "As", "In", "In", "In", "In", "In", "In", "As", "As", "As", "As", "As", "As", "Ga", "Ga", "Ga", "Ga", "Ga", "Ga", "As", "As", "As", "As", "As", "As", "Pd", "In", "Pd", "In", "In", "In", "In", "In", "Pd", "Pd", "Pd", "Pd", "Pd", "Pd", "Pd", "Pd", "Pd", "Pd", "Ge", "Ge", "Ge", "Ge", "Ge", "Ge", "Ge", "Ge", "Ge", "Ge", "Pd", "Pd", "Pd", "Pd", "Pd", "Pd", "Pd", "Pd", "Pd", "Pd", "Ge", "Ge", "Ge", "Ge", "Ge", "Ge", "Ge", "Ge", "Ge", "Ge", "Pd", "Pd", "Pd", "Pd", "Pd", "Pd", "Pd", "Pd", "Pd", "Pd", "Ge", "Ge", "Ge", "Ge", "Ge", "Ge", "Ge", "Ge", "Ge", "Ge", "Pd", "Pd", "Pd", "Pd", "Pd"], "cartesian_positions_angstrom": [[0.745, 2.056, -14.82], [-4.135, 12.031, -14.689], [-1.684, 7.105, -14.7], [-5.066, 5.388, -14.699], [1.563, 8.677, -14.66], [-1.645, 2.712, -14.089], [1.58, 4.455, -13.961], [-3.325, 14.385, -13.92], [-4.188, 7.756, -13.95], [-0.794, 9.424, -13.785], [-6.805, 8.719, -13.085], [-0.935, 5.545, -12.965], [-0.078, 12.22, -12.9], [-3.322, 10.43, -12.806], [2.376, 7.242, -12.76], [-5.781, 11.0, -12.625], [-2.499, 12.736, -12.286], [-0.726, 1.228, -12.34], [-3.3, 6.188, -12.277], [0.006, 7.749, -12.12], [-2.058, 3.651, -11.824], [-3.696, 15.369, -11.542], [-4.859, 8.589, -11.585], [0.852, 4.751, -11.536], [-0.94, 10.456, -11.431], [-4.799, 12.794, -10.811], [-2.333, 8.313, -10.652], [-5.59, 6.089, -10.461], [-6.906, 10.324, -10.337], [2.118, 6.898, -10.261], [1.64, 9.676, -10.278], [-1.881, 5.396, -9.86], [-4.369, 9.677, -9.217], [-2.825, 11.537, -9.483], [-4.128, 14.94, -8.932], [-0.482, 10.406, -8.76], [0.32, 6.284, -8.728], [-0.419, 2.202, -8.54], [-4.008, 6.04, -8.403], [0.039, 12.28, -7.188], [-4.223, 8.211, -7.248], [-3.968, 12.697, -7.581], [-0.099, 0.149, -7.25], [0.147, 4.245, -7.256], [-0.127, 8.336, -7.376], [-2.089, 12.469, -5.926], [-6.308, 8.314, -5.929], [2.274, 4.152, -6.007], [1.956, 8.318, -5.941], [-1.987, 4.15, -5.909], [-2.138, 8.308, -5.922], [-2.077, 10.385, -4.323], [-2.077, 14.54, -4.323], [-6.231, 10.385, -4.323], [2.077, 6.231, -4.323], [2.077, 10.385, -4.323], [-2.077, 6.231, -4.323], [0.0, 10.385, -2.726], [-4.154, 6.231, -2.726], [-4.154, 10.385, -2.726], [-4.154, 14.54, -2.726], [0.0, 2.077, -2.726], [0.0, 6.231, -2.726], [0.0, 12.462, -1.363], [-4.154, 8.308, -1.363], [-4.154, 12.462, -1.363], [0.0, 0.0, -1.363], [0.0, 4.154, -1.363], [0.0, 8.308, -1.363], [-2.077, 12.462, 0.0], [-6.231, 8.308, 0.0], [2.077, 4.154, 0.0], [2.077, 8.308, 0.0], [-2.077, 4.154, 0.0], [-2.077, 8.308, 0.0], [-2.077, 10.385, 1.597], [-2.077, 14.54, 1.597], [-6.231, 10.385, 1.597], [2.077, 6.231, 1.597], [2.077, 10.385, 1.597], [-2.077, 6.231, 1.597], [0.0, 10.385, 3.195], [-4.154, 6.231, 3.195], [-4.154, 10.385, 3.195], [-4.154, 14.54, 3.195], [0.0, 2.077, 3.195], [0.0, 6.231, 3.195], [0.0, 12.462, 4.557], [-4.154, 8.308, 4.557], [-4.154, 12.462, 4.557], [0.0, 0.0, 4.557], [0.0, 4.154, 4.557], [0.0, 8.308, 4.557], [-2.077, 12.479, 5.914], [-6.241, 8.281, 5.957], [2.071, 4.2, 5.918], [2.083, 8.273, 5.969], [-2.07, 4.143, 5.918], [-2.072, 8.305, 5.952], [-6.303, 10.425, 7.456], [-2.054, 10.422, 7.505], [-2.047, 2.074, 7.507], [-2.114, 6.205, 7.52], [-2.071, 14.501, 7.563], [2.096, 6.202, 7.605], [-4.209, 10.314, 8.98], [0.043, 10.536, 9.102], [-0.056, 6.212, 9.136], [0.004, 2.098, 9.156], [-4.148, 6.142, 9.205], [-4.109, 14.419, 9.225], [-0.03, 8.394, 10.294], [-4.247, 8.298, 10.393], [-8.185, 8.28, 10.465], [-4.126, 12.219, 10.514], [-0.18, 4.166, 10.608], [-3.936, 4.157, 10.716], [2.054, 8.502, 11.59], [-2.133, 8.806, 11.604], [2.006, 4.086, 11.828], [-6.164, 8.224, 11.964], [-2.359, 11.231, 12.287], [-1.967, 4.719, 12.401], [-5.498, 10.347, 12.989], [2.319, 6.46, 13.121], [-0.172, 12.071, 13.124], [-5.514, 6.174, 13.612], [1.164, 9.575, 13.82], [-2.062, 7.396, 13.831], [0.443, 2.45, 13.992], [-4.317, 12.41, 14.161], [-1.893, 3.555, 14.717], [-3.826, 14.953, 14.901], [-1.255, 10.067, 14.916], [-4.536, 8.451, 14.964], [1.194, 4.952, 15.092], [0.127, 7.572, 15.47], [-3.469, 5.841, 15.514], [-2.132, 12.688, 15.614], [3.246, 9.115, 15.616], [-5.773, 10.802, 15.805], [-6.784, 8.496, 16.142], [-0.978, 5.361, 16.143], [0.108, 11.82, 16.17], [-3.336, 10.289, 16.187], [2.402, 6.827, 16.252], [-1.587, 2.56, 17.171], [-0.758, 9.11, 17.199], [-4.094, 7.498, 17.233], [-3.181, 14.153, 17.269], [1.725, 4.125, 17.403], [-1.686, 6.799, 17.988], [1.645, 8.452, 17.98], [0.786, 1.756, 18.008], [-4.08, 11.809, 18.01], [-4.907, 5.147, 18.019], [-0.44, 4.295, 18.69], [-2.887, 9.289, 18.644], [2.946, 5.957, 18.674], [0.43, 10.929, 18.615], [-6.206, 7.63, 18.672], [-2.83, 4.996, 19.383], [-5.324, 9.99, 19.332], [0.485, 6.65, 19.347], [-1.964, 11.654, 19.353], [3.79, 8.31, 19.369], [0.376, 2.7, 20.428], [-2.108, 7.701, 20.421], [-4.578, 12.668, 20.424], [1.216, 9.344, 20.385], [-5.423, 6.039, 20.417], [-2.064, 3.386, 21.095], [-4.521, 8.411, 21.092], [1.306, 5.078, 21.088], [-1.198, 10.052, 21.083], [-3.709, 15.03, 21.094], [-3.293, 5.905, 21.817], [-5.773, 10.894, 21.809], [0.057, 7.568, 21.803], [-2.437, 12.545, 21.809], [-0.824, 0.891, 21.813], [-0.855, 5.2, 22.441], [-3.349, 10.201, 22.497], [2.465, 6.854, 22.534], [-0.028, 11.835, 22.507], [-6.671, 8.507, 22.46], [-1.63, 2.475, 23.542], [-4.086, 7.506, 23.563], [1.791, 4.174, 23.571], [-0.749, 9.163, 23.526], [-3.234, 14.137, 23.54], [0.827, 1.78, 24.171], [-1.666, 6.807, 24.168], [-4.089, 11.777, 24.306], [1.661, 8.438, 24.318], [-5.008, 5.102, 24.24]]}, "structure_relaxed_in_r2scan": {"lattice_angstrom": [[4.154, 8.308, 0.0], [-8.308, 8.308, 0.0], [-1.178, 2.228, 39.631]], "species": ["Pd", "Pd", "Pd", "Pd", "Pd", "Ge", "Ge", "Ge", "Ge", "Ge", "Ge", "Ge", "Ge", "Ge", "Ge", "Pd", "Pd", "Pd", "Pd", "Pd", "Pd", "Pd", "Pd", "Pd", "Pd", "In", "In", "In", "In", "Pd", "In", "In", "As", "Pd", "As", "As", "As", "As", "As", "Ga", "Ga", "Ga", "Ga", "Ga", "Ga", "As", "As", "As", "As", "As", "As", "In", "In", "In", "In", "In", "In", "As", "As", "As", "As", "As", "As", "Ga", "Ga", "Ga", "Ga", "Ga", "Ga", "As", "As", "As", "As", "As", "As", "In", "In", "In", "In", "In", "In", "As", "As", "As", "As", "As", "As", "Ga", "Ga", "Ga", "Ga", "Ga", "Ga", "As", "As", "As", "As", "As", "As", "In", "In", "In", "In", "In", "In", "As", "As", "As", "As", "As", "As", "Ga", "Ga", "Ga", "Ga", "Ga", "Ga", "As", "As", "As", "As", "As", "As", "Pd", "In", "Pd", "In", "In", "In", "In", "In", "Pd", "Pd", "Pd", "Pd", "Pd", "Pd", "Pd", "Pd", "Pd", "Pd", "Ge", "Ge", "Ge", "Ge", "Ge", "Ge", "Ge", "Ge", "Ge", "Ge", "Pd", "Pd", "Pd", "Pd", "Pd", "Pd", "Pd", "Pd", "Pd", "Pd", "Ge", "Ge", "Ge", "Ge", "Ge", "Ge", "Ge", "Ge", "Ge", "Ge", "Pd", "Pd", "Pd", "Pd", "Pd", "Pd", "Pd", "Pd", "Pd", "Pd", "Ge", "Ge", "Ge", "Ge", "Ge", "Ge", "Ge", "Ge", "Ge", "Ge", "Pd", "Pd", "Pd", "Pd", "Pd"], "cartesian_positions_angstrom": [[0.766, 2.047, -14.802], [-4.137, 12.019, -14.682], [-1.699, 7.083, -14.715], [-5.021, 5.401, -14.712], [1.61, 8.69, -14.684], [-1.631, 2.744, -14.066], [1.565, 4.458, -13.94], [-3.342, 14.394, -13.913], [-4.184, 7.78, -13.923], [-0.776, 9.426, -13.812], [-6.81, 8.703, -13.059], [-0.909, 5.542, -12.975], [-0.041, 12.246, -12.907], [-3.306, 10.454, -12.796], [2.383, 7.27, -12.746], [-5.796, 11.008, -12.601], [-2.466, 12.772, -12.306], [-0.701, 1.251, -12.321], [-3.273, 6.225, -12.269], [0.002, 7.756, -12.144], [-2.046, 3.685, -11.801], [-3.693, 15.373, -11.458], [-4.867, 8.599, -11.551], [0.869, 4.783, -11.499], [-0.88, 10.469, -11.443], [-4.769, 12.802, -10.833], [-2.333, 8.38, -10.679], [-5.561, 6.102, -10.464], [-6.917, 10.33, -10.321], [2.098, 6.915, -10.244], [1.646, 9.715, -10.282], [-1.969, 5.474, -9.865], [-4.437, 9.701, -9.169], [-2.822, 11.501, -9.516], [-4.123, 14.983, -8.875], [-0.483, 10.387, -8.724], [0.272, 6.253, -8.727], [-0.433, 2.2, -8.522], [-4.074, 6.025, -8.352], [0.04, 12.251, -7.156], [-4.229, 8.201, -7.234], [-3.953, 12.719, -7.613], [-0.106, 0.17, -7.201], [0.167, 4.242, -7.241], [-0.144, 8.323, -7.377], [-2.084, 12.454, -5.924], [-6.308, 8.313, -5.9], [2.302, 4.145, -6.024], [1.936, 8.315, -5.926], [-1.974, 4.149, -5.895], [-2.145, 8.299, -5.913], [-2.077, 10.385, -4.323], [-2.077, 14.54, -4.323], [-6.231, 10.385, -4.323], [2.077, 6.231, -4.323], [2.077, 10.385, -4.323], [-2.077, 6.231, -4.323], [0.0, 10.385, -2.726], [-4.154, 6.231, -2.726], [-4.154, 10.385, -2.726], [-4.154, 14.54, -2.726], [0.0, 2.077, -2.726], [0.0, 6.231, -2.726], [0.0, 12.462, -1.363], [-4.154, 8.308, -1.363], [-4.154, 12.462, -1.363], [0.0, 0.0, -1.363], [0.0, 4.154, -1.363], [0.0, 8.308, -1.363], [-2.077, 12.462, 0.0], [-6.231, 8.308, 0.0], [2.077, 4.154, 0.0], [2.077, 8.308, 0.0], [-2.077, 4.154, 0.0], [-2.077, 8.308, 0.0], [-2.077, 10.385, 1.597], [-2.077, 14.54, 1.597], [-6.231, 10.385, 1.597], [2.077, 6.231, 1.597], [2.077, 10.385, 1.597], [-2.077, 6.231, 1.597], [0.0, 10.385, 3.195], [-4.154, 6.231, 3.195], [-4.154, 10.385, 3.195], [-4.154, 14.54, 3.195], [0.0, 2.077, 3.195], [0.0, 6.231, 3.195], [0.0, 12.462, 4.557], [-4.154, 8.308, 4.557], [-4.154, 12.462, 4.557], [0.0, 0.0, 4.557], [0.0, 4.154, 4.557], [0.0, 8.308, 4.557], [-2.079, 12.482, 5.902], [-6.239, 8.296, 5.936], [2.072, 4.197, 5.905], [2.083, 8.274, 5.95], [-2.068, 4.142, 5.902], [-2.072, 8.313, 5.933], [-6.308, 10.43, 7.463], [-2.064, 10.424, 7.506], [-2.03, 2.07, 7.508], [-2.088, 6.208, 7.501], [-2.075, 14.519, 7.55], [2.1, 6.205, 7.604], [-4.214, 10.337, 8.995], [0.044, 10.532, 9.085], [-0.048, 6.205, 9.13], [0.009, 2.107, 9.169], [-4.134, 6.145, 9.153], [-4.1, 14.436, 9.211], [-0.035, 8.386, 10.288], [-4.234, 8.285, 10.365], [-8.166, 8.286, 10.473], [-4.098, 12.252, 10.532], [-0.175, 4.173, 10.626], [-3.878, 4.17, 10.654], [2.063, 8.537, 11.573], [-2.136, 8.79, 11.569], [2.03, 4.13, 11.811], [-6.139, 8.204, 11.932], [-2.374, 11.168, 12.338], [-1.949, 4.752, 12.389], [-5.583, 10.335, 13.0], [2.193, 6.503, 13.144], [-0.135, 12.041, 13.02], [-5.512, 6.163, 13.622], [1.183, 9.594, 13.813], [-2.065, 7.446, 13.847], [0.385, 2.417, 14.025], [-4.334, 12.365, 14.172], [-1.931, 3.57, 14.715], [-3.844, 14.929, 14.865], [-1.266, 10.11, 14.839], [-4.54, 8.456, 14.928], [1.204, 4.916, 15.059], [0.163, 7.592, 15.439], [-3.478, 5.852, 15.513], [-2.132, 12.695, 15.608], [3.205, 9.078, 15.646], [-5.768, 10.777, 15.838], [-6.813, 8.486, 16.112], [-0.974, 5.403, 16.076], [0.11, 11.83, 16.189], [-3.319, 10.282, 16.183], [2.394, 6.79, 16.248], [-1.595, 2.555, 17.18], [-0.768, 9.138, 17.148], [-4.093, 7.501, 17.216], [-3.18, 14.145, 17.269], [1.726, 4.122, 17.389], [-1.634, 6.804, 17.982], [1.64, 8.427, 17.995], [0.79, 1.741, 18.014], [-4.076, 11.78, 18.037], [-4.896, 5.142, 18.022], [-0.419, 4.291, 18.695], [-2.895, 9.262, 18.642], [2.952, 5.934, 18.683], [0.418, 10.908, 18.632], [-6.197, 7.618, 18.685], [-2.808, 5.002, 19.365], [-5.336, 10.002, 19.344], [0.49, 6.655, 19.372], [-1.964, 11.661, 19.358], [3.788, 8.306, 19.374], [0.395, 2.702, 20.422], [-2.092, 7.698, 20.41], [-4.562, 12.664, 20.445], [1.224, 9.337, 20.396], [-5.406, 6.022, 20.418], [-2.039, 3.402, 21.092], [-4.515, 8.421, 21.076], [1.317, 5.088, 21.101], [-1.201, 10.06, 21.072], [-3.682, 15.05, 21.097], [-3.277, 5.917, 21.811], [-5.779, 10.893, 21.841], [0.051, 7.576, 21.822], [-2.434, 12.548, 21.841], [-0.798, 0.901, 21.827], [-0.838, 5.189, 22.463], [-3.332, 10.196, 22.51], [2.478, 6.861, 22.547], [-0.016, 11.835, 22.506], [-6.652, 8.512, 22.478], [-1.618, 2.47, 23.543], [-4.077, 7.492, 23.553], [1.781, 4.177, 23.581], [-0.752, 9.181, 23.536], [-3.233, 14.135, 23.569], [0.834, 1.768, 24.213], [-1.649, 6.795, 24.157], [-4.101, 11.761, 24.315], [1.643, 8.416, 24.326], [-4.996, 5.093, 24.239]]}}, {"contact_face": "(010)", "contact_strains_percent": [1.7, -6.5], "area_angstrom2": 69.0, "formula": "As35Ga17Ge26In20Pd28", "electron_barrier_eV": 0.22, "hole_barrier_eV": 0.3, "interface_energy_J_per_m2": 0.7, "k_mesh": [4, 4, 1], "largest_force_eV_per_angstrom": 0.036, "relaxation_settled": true, "thickest_mixed_layer_angstrom": 0.3, "contact_atoms": 54, "contact_atoms_over_3.6_angstrom_from_the_semiconductors": 30, "structure_from_the_learned_potential": {"lattice_angstrom": [[8.308, 0.0, 0.0], [0.0, 8.308, 0.0], [3.626, 3.905, 39.199]], "species": ["Pd", "Pd", "Ge", "Pd", "Ge", "Pd", "Ge", "Ge", "Ge", "Ge", "Pd", "Pd", "Ga", "Ge", "Pd", "Pd", "As", "As", "In", "In", "In", "In", "As", "As", "As", "As", "Ga", "Ga", "Ga", "Ga", "As", "As", "As", "As", "In", "In", "In", "In", "As", "As", "As", "As", "Ga", "Ga", "Ga", "Ga", "As", "As", "As", "As", "In", "In", "In", "In", "As", "As", "As", "As", "Ga", "Ga", "Ga", "Ga", "As", "As", "As", "As", "In", "In", "In", "In", "As", "As", "As", "As", "Ga", "Ga", "Ga", "Ga", "As", "As", "As", "As", "In", "In", "In", "In", "Ge", "Ge", "Ge", "As", "Pd", "Pd", "Pd", "Pd", "Pd", "Pd", "Pd", "Pd", "Ge", "Ge", "Ge", "Ge", "Ge", "Ge", "Pd", "Pd", "Pd", "Pd", "Ge", "Ge", "Pd", "Pd", "Pd", "Pd", "Ge", "Ge", "Ge", "Ge", "Ge", "Ge", "Pd", "Pd", "Pd", "Pd", "Ge", "Ge"], "cartesian_positions_angstrom": [[2.242, 0.125, -14.685], [6.382, 4.29, -14.684], [2.345, 5.93, -14.483], [0.644, 2.743, -14.473], [6.555, 1.781, -14.464], [4.8, 6.855, -14.448], [3.112, 2.572, -14.426], [7.276, 6.741, -14.406], [3.993, 0.351, -12.855], [8.145, 4.505, -12.841], [4.931, 2.671, -12.744], [0.763, 6.825, -12.707], [0.436, 1.021, -12.711], [4.578, 5.127, -12.689], [6.421, 0.099, -12.483], [2.265, 4.241, -12.46], [2.246, 0.047, -11.23], [6.394, 4.218, -11.204], [2.087, 2.616, -10.248], [6.245, 6.804, -10.25], [6.192, 1.646, -10.242], [2.043, 5.81, -10.226], [-0.001, 2.085, -8.685], [4.165, 6.236, -8.68], [4.137, 2.066, -8.645], [8.287, 6.222, -8.64], [0.058, 0.006, -7.299], [8.256, 4.142, -7.282], [4.1, -0.014, -7.282], [4.218, 4.158, -7.3], [6.237, 8.308, -5.952], [6.232, 4.154, -5.887], [2.075, 0.001, -5.889], [2.086, 4.154, -5.954], [6.231, 6.231, -4.323], [6.231, 2.077, -4.323], [2.077, 6.231, -4.323], [2.077, 2.077, -4.323], [0.0, 6.231, -2.726], [8.308, 2.077, -2.726], [4.154, 6.231, -2.726], [4.154, 2.077, -2.726], [0.0, 0.0, -1.363], [8.308, 4.154, -1.363], [4.154, 0.0, -1.363], [4.154, 4.154, -1.363], [6.231, 8.308, 0.0], [6.231, 4.154, 0.0], [2.077, 0.0, 0.0], [2.077, 4.154, 0.0], [6.231, 6.231, 1.597], [6.231, 2.077, 1.597], [2.077, 6.231, 1.597], [2.077, 2.077, 1.597], [0.0, 6.231, 3.195], [8.308, 2.077, 3.195], [4.154, 6.231, 3.195], [4.154, 2.077, 3.195], [0.0, 0.0, 4.557], [8.308, 4.154, 4.557], [4.154, 0.0, 4.557], [4.154, 4.154, 4.557], [6.232, 8.304, 5.93], [6.232, 4.152, 5.92], [2.077, -0.004, 5.924], [2.077, 4.147, 5.927], [2.075, 6.228, 7.522], [6.23, 2.081, 7.523], [6.227, 6.222, 7.526], [2.072, 2.068, 7.527], [4.154, 2.073, 9.123], [-0.0, 6.22, 9.124], [4.15, 6.22, 9.126], [8.304, 2.078, 9.13], [8.291, 8.3, 10.478], [4.175, 8.302, 10.482], [4.141, 4.144, 10.496], [0.022, 4.152, 10.506], [2.078, 8.3, 11.801], [6.233, 4.129, 11.837], [6.232, 8.269, 11.896], [2.082, 4.145, 11.921], [6.174, 2.077, 13.543], [2.076, 1.991, 13.545], [2.062, 6.282, 13.55], [6.199, 6.143, 13.564], [0.191, 0.666, 15.236], [3.495, 8.065, 15.281], [4.297, 4.841, 15.284], [7.636, 3.932, 15.303], [4.222, 2.26, 15.431], [0.075, 6.424, 15.434], [6.028, 8.196, 15.496], [1.856, 4.021, 15.495], [1.677, 8.195, 17.194], [5.839, 4.055, 17.203], [0.074, 2.428, 17.252], [4.248, 6.614, 17.275], [1.846, 5.728, 17.244], [5.97, 1.575, 17.254], [2.544, 2.296, 17.249], [6.706, 6.476, 17.257], [3.372, 8.297, 19.092], [7.536, 4.137, 19.098], [4.292, 2.407, 19.087], [0.137, 6.556, 19.089], [5.875, 8.156, 19.13], [1.726, 3.992, 19.105], [4.16, 4.88, 19.096], [-0.003, 0.733, 19.098], [5.831, 4.022, 20.978], [1.668, 8.174, 20.966], [4.262, 6.597, 20.957], [0.113, 2.451, 20.962], [5.995, 1.546, 20.976], [1.838, 5.689, 20.974], [6.751, 6.44, 20.968], [2.593, 2.29, 20.964], [3.428, 8.31, 22.762], [7.599, 4.14, 22.777], [4.271, 2.408, 22.833], [0.126, 6.553, 22.832], [5.889, 8.135, 22.825], [1.743, 3.98, 22.848], [4.135, 4.92, 22.838], [-0.031, 0.759, 22.832]]}, "structure_relaxed_in_r2scan": {"lattice_angstrom": [[8.308, 0.0, 0.0], [0.0, 8.308, 0.0], [3.632, 3.905, 39.178]], "species": ["Pd", "Pd", "Ge", "Pd", "Ge", "Pd", "Ge", "Ge", "Ge", "Ge", "Pd", "Pd", "Ga", "Ge", "Pd", "Pd", "As", "As", "In", "In", "In", "In", "As", "As", "As", "As", "Ga", "Ga", "Ga", "Ga", "As", "As", "As", "As", "In", "In", "In", "In", "As", "As", "As", "As", "Ga", "Ga", "Ga", "Ga", "As", "As", "As", "As", "In", "In", "In", "In", "As", "As", "As", "As", "Ga", "Ga", "Ga", "Ga", "As", "As", "As", "As", "In", "In", "In", "In", "As", "As", "As", "As", "Ga", "Ga", "Ga", "Ga", "As", "As", "As", "As", "In", "In", "In", "In", "Ge", "Ge", "Ge", "As", "Pd", "Pd", "Pd", "Pd", "Pd", "Pd", "Pd", "Pd", "Ge", "Ge", "Ge", "Ge", "Ge", "Ge", "Pd", "Pd", "Pd", "Pd", "Ge", "Ge", "Pd", "Pd", "Pd", "Pd", "Ge", "Ge", "Ge", "Ge", "Ge", "Ge", "Pd", "Pd", "Pd", "Pd", "Ge", "Ge"], "cartesian_positions_angstrom": [[2.249, 0.126, -14.642], [6.386, 4.298, -14.653], [2.342, 5.914, -14.504], [0.642, 2.734, -14.493], [6.55, 1.771, -14.482], [4.8, 6.843, -14.471], [3.099, 2.584, -14.414], [7.262, 6.748, -14.406], [4.0, 0.326, -12.817], [8.141, 4.482, -12.82], [4.92, 2.662, -12.74], [0.754, 6.807, -12.718], [0.434, 0.994, -12.752], [4.574, 5.123, -12.702], [6.43, 0.096, -12.495], [2.263, 4.242, -12.466], [2.217, 0.064, -11.224], [6.381, 4.208, -11.194], [2.112, 2.623, -10.279], [6.269, 6.801, -10.287], [6.203, 1.641, -10.263], [2.053, 5.825, -10.25], [0.014, 2.089, -8.691], [4.177, 6.24, -8.691], [4.145, 2.072, -8.647], [8.295, 6.226, -8.642], [0.058, 0.014, -7.301], [8.251, 4.144, -7.289], [4.095, -0.013, -7.291], [4.218, 4.167, -7.303], [6.233, 8.31, -5.958], [6.23, 4.154, -5.889], [2.074, 0.0, -5.891], [2.084, 4.155, -5.96], [6.231, 6.231, -4.323], [6.231, 2.077, -4.323], [2.077, 6.231, -4.323], [2.077, 2.077, -4.323], [0.0, 6.231, -2.726], [8.308, 2.077, -2.726], [4.154, 6.231, -2.726], [4.154, 2.077, -2.726], [0.0, 0.0, -1.363], [8.308, 4.154, -1.363], [4.154, 0.0, -1.363], [4.154, 4.154, -1.363], [6.231, 8.308, 0.0], [6.231, 4.154, 0.0], [2.077, 0.0, 0.0], [2.077, 4.154, 0.0], [6.231, 6.231, 1.597], [6.231, 2.077, 1.597], [2.077, 6.231, 1.597], [2.077, 2.077, 1.597], [0.0, 6.231, 3.195], [8.308, 2.077, 3.195], [4.154, 6.231, 3.195], [4.154, 2.077, 3.195], [0.0, 0.0, 4.557], [8.308, 4.154, 4.557], [4.154, 0.0, 4.557], [4.154, 4.154, 4.557], [6.229, 8.298, 5.93], [6.23, 4.146, 5.918], [2.077, -0.01, 5.922], [2.076, 4.141, 5.928], [2.072, 6.222, 7.524], [6.224, 2.074, 7.524], [6.226, 6.211, 7.529], [2.072, 2.058, 7.531], [4.151, 2.052, 9.127], [-0.003, 6.199, 9.123], [4.146, 6.197, 9.125], [8.297, 2.054, 9.123], [8.285, 8.278, 10.485], [4.164, 8.274, 10.486], [4.138, 4.122, 10.508], [0.016, 4.123, 10.501], [2.067, 8.288, 11.809], [6.234, 4.123, 11.837], [6.218, 8.269, 11.894], [2.066, 4.136, 11.918], [6.171, 2.078, 13.554], [2.09, 1.988, 13.555], [2.074, 6.276, 13.563], [6.237, 6.146, 13.565], [0.155, 0.721, 15.255], [3.449, 8.116, 15.321], [4.316, 4.868, 15.274], [7.615, 3.995, 15.345], [4.205, 2.304, 15.43], [0.076, 6.476, 15.448], [5.991, 8.217, 15.516], [1.83, 4.071, 15.515], [1.677, 8.217, 17.233], [5.854, 4.063, 17.235], [0.08, 2.442, 17.277], [4.255, 6.615, 17.284], [1.854, 5.75, 17.268], [5.965, 1.59, 17.258], [2.552, 2.3, 17.256], [6.714, 6.481, 17.266], [3.381, 8.31, 19.1], [7.539, 4.15, 19.121], [4.293, 2.411, 19.092], [0.14, 6.552, 19.091], [5.887, 8.167, 19.129], [1.741, 4.007, 19.115], [4.182, 4.882, 19.1], [0.005, 0.731, 19.102], [5.837, 4.037, 21.016], [1.684, 8.192, 20.988], [4.266, 6.601, 20.938], [0.114, 2.451, 20.939], [5.988, 1.571, 20.957], [1.836, 5.717, 20.956], [6.761, 6.446, 20.955], [2.605, 2.3, 20.955], [3.446, 8.294, 22.764], [7.608, 4.121, 22.789], [4.264, 2.396, 22.867], [0.124, 6.532, 22.855], [5.921, 8.148, 22.785], [1.76, 3.995, 22.8], [4.145, 4.916, 22.82], [-0.012, 0.752, 22.807]]}}, {"contact_face": "(110)", "contact_strains_percent": [4.5, -3.2], "area_angstrom2": 86.3, "formula": "As40Ga20Ge33In26Pd39", "electron_barrier_eV": 0.0, "hole_barrier_eV": 0.51, "interface_energy_J_per_m2": 0.81, "k_mesh": [4, 4, 1], "largest_force_eV_per_angstrom": 0.1, "relaxation_settled": true, "thickest_mixed_layer_angstrom": 1.3, "contact_atoms": 72, "contact_atoms_over_3.6_angstrom_from_the_semiconductors": 41, "structure_from_the_learned_potential": {"lattice_angstrom": [[4.154, 8.308, 0.0], [-8.308, 4.154, 0.0], [-1.994, -3.743, 39.179]], "species": ["Pd", "Pd", "Pd", "Pd", "Ge", "Ge", "Ge", "Ge", "Pd", "Pd", "Pd", "Pd", "Ge", "Ge", "Ge", "Ge", "Pd", "Pd", "Pd", "Pd", "Pd", "In", "In", "In", "In", "In", "In", "As", "As", "As", "As", "As", "Ga", "Ga", "Ga", "Ga", "Ga", "As", "As", "As", "As", "As", "In", "In", "In", "In", "In", "As", "As", "As", "As", "As", "Ga", "Ga", "Ga", "Ga", "Ga", "As", "As", "As", "As", "As", "In", "In", "In", "In", "In", "As", "As", "As", "As", "As", "Ga", "Ga", "Ga", "Ga", "Ga", "As", "As", "As", "As", "As", "In", "In", "In", "In", "In", "As", "As", "As", "As", "As", "Ga", "Ga", "Ga", "Ga", "Ga", "As", "As", "As", "As", "As", "Pd", "In", "In", "Pd", "In", "Ge", "In", "In", "Pd", "Pd", "Pd", "Ge", "Pd", "Ge", "Ge", "Ge", "Pd", "Pd", "Pd", "Pd", "Ge", "Ge", "Ge", "Ge", "Pd", "Pd", "Pd", "Pd", "Ge", "Ge", "Ge", "Ge", "Pd", "Pd", "Pd", "Pd", "Ge", "Ge", "Ge", "Ge", "Pd", "Pd", "Pd", "Pd", "Ge", "Ge", "Ge", "Ge", "Pd", "Pd", "Pd", "Pd", "Ge", "Ge", "Ge", "Ge"], "cartesian_positions_angstrom": [[-0.189, 9.696, -15.029], [-2.186, 5.509, -14.968], [-4.4, 11.745, -14.992], [-6.364, 7.587, -14.845], [-4.358, 9.224, -14.41], [-2.248, 3.017, -14.414], [1.839, 8.528, -13.962], [-4.19, 6.52, -13.835], [-4.405, 3.944, -13.729], [-2.221, 8.078, -13.623], [-0.285, 1.831, -13.532], [1.848, 5.956, -13.377], [-0.694, 6.145, -12.987], [-7.298, 3.958, -12.774], [-1.135, 10.116, -12.626], [0.881, 3.78, -12.313], [-5.97, 5.892, -12.351], [-3.766, 10.054, -12.158], [-1.676, 4.016, -12.139], [0.398, 8.168, -12.011], [-3.829, 7.425, -11.15], [-4.174, 4.244, -11.025], [-2.103, 1.701, -10.699], [2.212, 6.443, -10.641], [-1.68, 6.117, -10.304], [-2.095, 9.375, -10.085], [-6.317, 6.678, -9.89], [-4.11, 2.032, -8.779], [-4.018, 6.312, -8.638], [-4.169, 10.395, -8.734], [0.289, 6.184, -8.663], [-0.229, 2.05, -8.691], [-4.194, 4.089, -7.325], [-4.178, 8.391, -7.232], [0.02, 0.003, -7.322], [-0.049, 4.127, -7.287], [0.066, 8.292, -7.298], [-6.238, 4.159, -5.941], [2.043, 4.136, -5.915], [2.116, 8.305, -5.919], [-2.12, 4.162, -5.938], [-2.047, 8.318, -5.939], [-2.077, 10.385, -4.323], [-6.231, 6.231, -4.323], [2.077, 6.231, -4.323], [-2.077, 2.077, -4.323], [-2.077, 6.231, -4.323], [-4.154, 2.077, -2.726], [-4.154, 6.231, -2.726], [-4.154, 10.385, -2.726], [0.0, 2.077, -2.726], [0.0, 6.231, -2.726], [-4.154, 4.154, -1.363], [-4.154, 8.308, -1.363], [0.0, 0.0, -1.363], [0.0, 4.154, -1.363], [0.0, 8.308, -1.363], [-6.231, 4.154, 0.0], [2.077, 4.154, 0.0], [2.077, 8.308, 0.0], [-2.077, 4.154, 0.0], [-2.077, 8.308, 0.0], [-2.077, 10.385, 1.597], [-6.231, 6.231, 1.597], [2.077, 6.231, 1.597], [-2.077, 2.077, 1.597], [-2.077, 6.231, 1.597], [-4.154, 2.077, 3.195], [-4.154, 6.231, 3.195], [-4.154, 10.385, 3.195], [0.0, 2.077, 3.195], [0.0, 6.231, 3.195], [-4.154, 4.154, 4.557], [-4.154, 8.308, 4.557], [0.0, 0.0, 4.557], [0.0, 4.154, 4.557], [0.0, 8.308, 4.557], [-6.222, 4.159, 5.939], [2.066, 4.123, 5.917], [2.08, 8.336, 5.948], [-2.087, 4.127, 5.941], [-2.067, 8.314, 5.904], [-2.165, 6.24, 7.475], [2.075, 6.214, 7.473], [-1.93, 10.374, 7.504], [-6.314, 6.228, 7.551], [-2.054, 2.084, 7.6], [-4.075, 10.324, 8.981], [-0.061, 6.196, 9.007], [-4.224, 6.303, 9.132], [-4.098, 2.09, 9.261], [-0.006, 2.03, 9.281], [-4.09, 12.253, 10.462], [-0.051, 8.184, 10.464], [-4.127, 8.38, 10.488], [-0.102, 4.217, 10.507], [-4.185, 4.291, 10.535], [2.094, 7.53, 11.714], [2.018, 4.988, 11.8], [-6.256, 4.178, 11.921], [-2.06, 8.15, 11.905], [-2.122, 4.384, 11.97], [-1.2, 6.293, 13.266], [-1.679, 10.296, 13.372], [0.625, 1.588, 13.626], [0.712, 4.369, 13.96], [-2.512, 2.64, 13.989], [2.569, 8.2, 14.081], [-4.884, 9.037, 14.204], [-3.468, 6.394, 14.509], [0.332, 8.882, 15.184], [-3.726, 11.206, 15.178], [-5.897, 6.746, 15.454], [0.257, 6.415, 15.491], [-1.701, 4.677, 15.556], [-5.854, 4.317, 15.878], [-1.814, 9.806, 16.178], [0.297, 3.47, 16.291], [-3.854, 3.089, 16.791], [2.257, 5.171, 16.759], [-1.798, 7.32, 16.762], [0.337, 1.02, 16.967], [1.838, 9.388, 17.174], [-4.42, 7.36, 17.369], [3.519, 7.134, 17.549], [-2.745, 5.154, 17.723], [0.868, 7.244, 18.116], [-5.345, 5.166, 18.33], [-1.244, 3.109, 18.257], [-3.275, 9.319, 18.33], [0.88, 4.751, 18.821], [-1.229, 10.939, 18.738], [-1.226, 8.093, 19.169], [0.814, 1.942, 19.252], [0.821, 9.743, 19.638], [-5.385, 7.694, 19.775], [-1.246, 5.597, 19.782], [-3.384, 11.871, 19.65], [2.303, 7.709, 20.217], [-3.871, 5.668, 20.318], [-2.171, 3.393, 20.662], [-4.204, 9.704, 20.726], [1.456, 5.535, 21.266], [-4.83, 3.473, 21.16], [-0.678, 1.372, 21.251], [-2.712, 7.657, 21.254], [1.403, 2.997, 21.782], [-0.62, 9.28, 21.774], [-0.665, 6.459, 22.187], [-6.974, 4.276, 22.181], [1.415, 8.057, 22.71], [-4.884, 5.938, 22.71], [-0.712, 3.913, 22.721], [-2.735, 10.114, 22.835], [2.902, 6.056, 23.335], [-3.327, 3.939, 23.214], [-1.53, 1.706, 23.708], [-3.804, 7.957, 23.652]]}, "structure_relaxed_in_r2scan": {"lattice_angstrom": [[4.154, 8.308, 0.0], [-8.308, 4.154, 0.0], [-1.968, -3.695, 39.157]], "species": ["Pd", "Pd", "Pd", "Pd", "Ge", "Ge", "Ge", "Ge", "Pd", "Pd", "Pd", "Pd", "Ge", "Ge", "Ge", "Ge", "Pd", "Pd", "Pd", "Pd", "Pd", "In", "In", "In", "In", "In", "In", "As", "As", "As", "As", "As", "Ga", "Ga", "Ga", "Ga", "Ga", "As", "As", "As", "As", "As", "In", "In", "In", "In", "In", "As", "As", "As", "As", "As", "Ga", "Ga", "Ga", "Ga", "Ga", "As", "As", "As", "As", "As", "In", "In", "In", "In", "In", "As", "As", "As", "As", "As", "Ga", "Ga", "Ga", "Ga", "Ga", "As", "As", "As", "As", "As", "In", "In", "In", "In", "In", "As", "As", "As", "As", "As", "Ga", "Ga", "Ga", "Ga", "Ga", "As", "As", "As", "As", "As", "Pd", "In", "In", "Pd", "In", "Ge", "In", "In", "Pd", "Pd", "Pd", "Ge", "Pd", "Ge", "Ge", "Ge", "Pd", "Pd", "Pd", "Pd", "Ge", "Ge", "Ge", "Ge", "Pd", "Pd", "Pd", "Pd", "Ge", "Ge", "Ge", "Ge", "Pd", "Pd", "Pd", "Pd", "Ge", "Ge", "Ge", "Ge", "Pd", "Pd", "Pd", "Pd", "Ge", "Ge", "Ge", "Ge", "Pd", "Pd", "Pd", "Pd", "Ge", "Ge", "Ge", "Ge"], "cartesian_positions_angstrom": [[-0.199, 9.7, -14.954], [-2.241, 5.522, -15.017], [-4.423, 11.766, -15.052], [-6.353, 7.596, -14.828], [-4.333, 9.248, -14.401], [-2.24, 3.018, -14.405], [1.843, 8.509, -13.966], [-4.193, 6.527, -13.813], [-4.419, 3.962, -13.76], [-2.224, 8.062, -13.536], [-0.295, 1.778, -13.484], [1.851, 5.958, -13.389], [-0.704, 6.106, -13.02], [-7.176, 3.896, -12.931], [-1.131, 10.137, -12.564], [0.891, 3.763, -12.354], [-5.995, 5.882, -12.353], [-3.776, 10.069, -12.118], [-1.638, 3.991, -12.114], [0.38, 8.134, -12.032], [-3.848, 7.425, -11.161], [-4.16, 4.246, -11.064], [-2.144, 1.691, -10.736], [2.183, 6.444, -10.645], [-1.724, 6.089, -10.316], [-2.099, 9.371, -10.055], [-6.309, 6.594, -9.881], [-4.108, 2.028, -8.753], [-4.024, 6.326, -8.596], [-4.176, 10.417, -8.724], [0.252, 6.203, -8.667], [-0.245, 2.063, -8.68], [-4.192, 4.082, -7.315], [-4.176, 8.406, -7.23], [0.039, 0.016, -7.317], [-0.046, 4.134, -7.3], [0.071, 8.301, -7.297], [-6.233, 4.162, -5.923], [2.039, 4.14, -5.913], [2.124, 8.302, -5.915], [-2.113, 4.165, -5.934], [-2.044, 8.321, -5.931], [-2.077, 10.385, -4.323], [-6.231, 6.231, -4.323], [2.077, 6.231, -4.323], [-2.077, 2.077, -4.323], [-2.077, 6.231, -4.323], [-4.154, 2.077, -2.726], [-4.154, 6.231, -2.726], [-4.154, 10.385, -2.726], [0.0, 2.077, -2.726], [0.0, 6.231, -2.726], [-4.154, 4.154, -1.363], [-4.154, 8.308, -1.363], [0.0, 0.0, -1.363], [0.0, 4.154, -1.363], [0.0, 8.308, -1.363], [-6.231, 4.154, 0.0], [2.077, 4.154, 0.0], [2.077, 8.308, 0.0], [-2.077, 4.154, 0.0], [-2.077, 8.308, 0.0], [-2.077, 10.385, 1.597], [-6.231, 6.231, 1.597], [2.077, 6.231, 1.597], [-2.077, 2.077, 1.597], [-2.077, 6.231, 1.597], [-4.154, 2.077, 3.195], [-4.154, 6.231, 3.195], [-4.154, 10.385, 3.195], [0.0, 2.077, 3.195], [0.0, 6.231, 3.195], [-4.154, 4.154, 4.557], [-4.154, 8.308, 4.557], [0.0, 0.0, 4.557], [0.0, 4.154, 4.557], [0.0, 8.308, 4.557], [-6.223, 4.15, 5.925], [2.065, 4.12, 5.91], [2.078, 8.334, 5.941], [-2.089, 4.125, 5.932], [-2.07, 8.31, 5.896], [-2.177, 6.235, 7.477], [2.072, 6.208, 7.474], [-1.94, 10.367, 7.507], [-6.303, 6.215, 7.543], [-2.064, 2.083, 7.606], [-4.083, 10.312, 8.972], [-0.068, 6.195, 8.996], [-4.23, 6.294, 9.126], [-4.117, 2.086, 9.254], [0.002, 2.017, 9.25], [-4.095, 12.249, 10.453], [-0.058, 8.178, 10.472], [-4.133, 8.376, 10.497], [-0.08, 4.209, 10.48], [-4.198, 4.283, 10.544], [2.094, 7.529, 11.711], [2.011, 5.001, 11.787], [-6.278, 4.161, 11.919], [-2.078, 8.109, 11.884], [-2.118, 4.248, 11.898], [-1.276, 6.179, 13.217], [-1.772, 10.239, 13.387], [0.598, 1.575, 13.663], [0.716, 4.381, 13.956], [-2.602, 2.658, 13.999], [2.556, 8.181, 14.115], [-4.901, 9.043, 14.219], [-3.474, 6.336, 14.547], [0.341, 8.889, 15.223], [-3.729, 11.177, 15.223], [-5.895, 6.752, 15.468], [0.246, 6.427, 15.47], [-1.683, 4.649, 15.57], [-5.844, 4.303, 15.85], [-1.762, 9.853, 16.212], [0.337, 3.514, 16.314], [-3.829, 3.103, 16.807], [2.287, 5.208, 16.762], [-1.794, 7.331, 16.721], [0.332, 1.032, 16.947], [1.853, 9.39, 17.199], [-4.418, 7.412, 17.37], [3.511, 7.156, 17.623], [-2.706, 5.165, 17.748], [0.87, 7.225, 18.137], [-5.322, 5.209, 18.23], [-1.237, 3.112, 18.266], [-3.255, 9.339, 18.307], [0.89, 4.741, 18.83], [-1.199, 10.97, 18.78], [-1.23, 8.064, 19.156], [0.846, 1.933, 19.23], [0.839, 9.729, 19.672], [-5.366, 7.674, 19.813], [-1.219, 5.571, 19.846], [-3.333, 11.855, 19.727], [2.342, 7.72, 20.195], [-3.85, 5.64, 20.278], [-2.177, 3.385, 20.666], [-4.213, 9.695, 20.709], [1.469, 5.563, 21.271], [-4.797, 3.459, 21.25], [-0.658, 1.39, 21.251], [-2.709, 7.656, 21.223], [1.375, 3.02, 21.768], [-0.647, 9.27, 21.744], [-0.659, 6.495, 22.207], [-6.933, 4.342, 22.205], [1.41, 8.108, 22.655], [-4.875, 6.009, 22.634], [-0.724, 3.968, 22.682], [-2.753, 10.167, 22.764], [2.912, 6.134, 23.33], [-3.32, 4.018, 23.255], [-1.54, 1.748, 23.694], [-3.789, 7.992, 23.609]]}}], "notes_on_the_results": {"notes": ["at electron barriers under 0.17 eV the Fermi level is inside r²SCAN's own conduction band, whose electrons may hold the barrier up", "the search could add or remove atoms at the chemical potentials given, as if from a reservoir, and the interface energy includes what that gained; had the two crystals been their only source, with pure elements left over or the alloy's proportions shifted, the same cells would give 1.23 J/m², or less if those elements reacted in turn", "along (001) this ordered alloy is a stack of pure planes, and the search tried only three of each face's four endings, so which parent compound's layer meets the contact, and a surplus of up to a plane, may come from that limit or from only a slight preference", "the calculated gap is 0.2 to 0.4 eV narrower than the measured one"]}, "run_times": ["structure search with the learned potential PET-MAD, 8 runs (126 to 211 atoms): 578 to 1,254 s each on 16 vCPUs (AMD EPYC, Intel Xeon).", "r²SCAN relaxation in our DFT code, 2 runs (196 atoms): 156 to 282 s each on 60 vCPUs (AMD EPYC).", "r²SCAN single point in our DFT code (196 atoms): 559 s on 60 vCPUs (AMD EPYC).", "r²SCAN single point in our DFT code, 2 runs (158 to 196 atoms): 187 to 376 s each on 60 vCPUs (AMD EPYC).", "r²SCAN relaxation in our DFT code, 2 runs (126 to 158 atoms): 200 to 369 s each on 16 vCPUs (AMD EPYC).", "r²SCAN single point in our DFT code (126 atoms): 389 s on 16 vCPUs (AMD EPYC)."]}